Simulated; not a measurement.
{"formula": "Ag2ZnGa3", "space_group": "Pmm2", "property": "relaxed structure and formation energy", "method": {"name": "r²SCAN", "program": "dft", "known_error": "On alloys and other crystals with few anions or none in our tests, it missed measured formation enthalpies by 0.05 eV per atom and volumes by 1.5% on average. Its competing phases and elements may have used any of our builds. Put on one zero, their energies agreed within 0.13 meV per atom in nine of ten, but about one magnetic run in fifty ended in another state."}, "notes": ["A learned potential took the relaxation's first steps, and DFT finished it. No distortion of lower symmetry was looked for, except any that an order of spins or orbitals brings, so the crystal may be unstable against one.", "The hull is built from a list of measured and predicted phases of these elements, in the same method. Most of those were relaxed by a learned potential and then loosely by DFT, which in a few left the potential's cell as it was.", "In our tests the cohesive energies of 22 transition metals missed by 0.4 eV per atom on average, and a compound carries its elements' errors in proportion.", "The states at the Fermi level are averaged over about 0.1 eV.", "A label such as Ag1 counts that element's sites, in the structure's order.", "The formation energy is relative to fcc Ag, hcp Zn and α-Ga.", "Our list of phases has no other structure of this formula, so none was compared."], "structure": {"cell": {"a": 2.795, "b": 4.243, "c": 8.806}, "sites": [["Ag", "1a", 0, 0, 0], ["Ag", "1b", 0, 0.5, 0.4333], ["Zn", "1c", 0.5, 0, 0.307], ["Ga", "1c", 0.5, 0, 0.6156], ["Ga", "1d", 0.5, 0.5, 0.1286], ["Ga", "1d", 0.5, 0.5, 0.8023]], "relaxed_in": "r²SCAN", "before_relaxation": {"source": "a calculated one from the Alexandria database", "space_group": "Pmm2", "cell": {"a": 2.831, "b": 4.307, "c": 8.861}, "sites": [["Ag", "1a", 0, 0, 0], ["Ag", "1b", 0, 0.5, 0.4537], ["Zn", "1c", 0.5, 0, 0.3201], ["Ga", "1c", 0.5, 0, 0.632], ["Ga", "1d", 0.5, 0.5, 0.1405], ["Ga", "1d", 0.5, 0.5, 0.8147]]}}, "values": {"formation_energy_eV_per_atom": 0.115, "energy_above_hull_meV_per_atom": 138, "cohesive_energy_eV_per_atom": 2.51, "band_gap_eV": 0.0, "states_at_fermi_level_per_eV_per_atom": 0.3, "unenhanced_sommerfeld_coefficient_mJ_per_K2_per_mol_of_atoms": 0.71, "density_g_per_cm3": 7.8, "volume_Å3_per_atom": 17.4, "magnetic_order": "none", "dimensions_of_bonding": 3, "is_polar": true, "nearest_neighbours_Å": {"Zn–Ga": 2.64, "Ga–Ga": 2.68, "Ag–Zn": 2.77, "Ag–Ga": 2.78}, "neighbours": {"Ag1": "8 Ga (4 at 2.78 and 4 at 3.08 Å), 2 Ag at 2.79 Å and 2 Zn at 3.04 Å", "Ag2": "4 Zn at 2.77 Å, 2 Ag at 2.79 Å and 8 Ga (4 at 3.00, 2 at 3.03 and 2 at 3.54 Å)", "Zn": "3 Ga (2 at 2.64 and 1 at 2.72 Å), 6 Ag (4 at 2.77 and 2 at 3.04 Å) and 2 Zn at 2.79 Å", "Ga1": "4 Ga (2 at 2.68 and 2 at 2.79 Å), 1 Zn at 2.72 Å and 4 Ag at 3.00 Å", "Ga2": "2 Zn at 2.64 Å, 6 Ag (4 at 2.78 and 2 at 3.03 Å) and 3 Ga (2 at 2.79 and 1 at 2.87 Å)", "Ga3": "5 Ga (2 at 2.68, 2 at 2.79 and 1 at 2.87 Å) and 6 Ag (4 at 3.08 and 2 at 3.54 Å)"}, "lowest_mixture_of_other_formulas": [{"formula": "Ga", "share_of_atoms": 0.439}, {"formula": "Ag4ZnGa", "space_group": "Pnma", "share_of_atoms": 0.364, "formation_energy_eV_per_atom": -0.036, "structure_is_from": "Alexandria"}, {"formula": "Ag6Zn7", "space_group": "R-3m", "share_of_atoms": 0.197, "formation_energy_eV_per_atom": -0.052, "structure_is_from": "Alexandria"}], "energy_above_that_mixture_meV_per_atom": 138}, "notes_on_the_results": {"notes": ["No lower state came from starting with parallel spins."]}, "run_times": {"relaxation_and_ground_state": ["The learned potential PET-MAD, first guess at the structure, which DFT may not use (6 atoms): 9 s on 4 vCPUs (AMD EPYC).", "r²SCAN single point, 5 runs (6 atoms): from 12 s (324 k-points, light settings) to 34 s (832 k-points) on 4 vCPUs (Intel Xeon), summing to 1.9 min.", "r²SCAN relaxation (6 atoms, 360 k-points, 6 steps): 36 s on 4 vCPUs (Intel Xeon).", "r²SCAN relaxation (6 atoms, 832 k-points, 5 steps): 8 s on 16 vCPUs (AMD EPYC).", "r²SCAN single point with band energies (6 atoms, 420 k-points, bands at 354 k-points): 20 s on 16 vCPUs (Intel Xeon).", "Together these used 18 vCPU-minutes."]}}